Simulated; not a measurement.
{"formula": "Pd3S", "space_group": "I-4", "property": "relaxed structure and formation energy", "method": {"name": "r²SCAN", "program": "dft", "known_error": "On compounds other than oxides and halides in our tests, it missed measured formation enthalpies by 0.06 eV per atom and volumes by 1.6% on average. Its competing phases and elements may have used any of our builds. Put on one zero, their energies agreed within 0.13 meV per atom in nine of ten, but about one magnetic run in fifty ended in another state."}, "notes": ["A learned potential took the relaxation's first steps, and DFT finished it. No distortion of lower symmetry was looked for, except any that an order of spins or orbitals brings, so the crystal may be unstable against one.", "The hull is built from a list of measured and predicted phases of these elements, in the same method. Most of those were relaxed by a learned potential and then loosely by DFT, which in a few left the potential's cell as it was.", "In our tests the cohesive energies of 22 transition metals missed by 0.4 eV per atom on average, and a compound carries its elements' errors in proportion.", "The states at the Fermi level are averaged over about 0.1 eV.", "A label such as Pd1 counts that element's sites, in the structure's order."], "structure": {"cell": {"a": 10.05, "c": 4.742}, "sites": [["Pd", "8g", 0.0219, 0.1434, 0.2442], ["Pd", "8g", 0.0924, 0.6009, 0.4759], ["Pd", "8g", 0.185, 0.7042, 0.9742], ["S", "8g", 0.0095, 0.2258, 0.7396]], "relaxed_in": "r²SCAN", "before_relaxation": {"source": "a calculated one from the Alexandria database", "space_group": "I-4", "cell": {"a": 10.114, "c": 4.777}, "sites": [["Pd", "8g", 0.0229, 0.1413, 0.2434], ["Pd", "8g", 0.0925, 0.6007, 0.4771], ["Pd", "8g", 0.1851, 0.705, 0.9752], ["S", "8g", 0.0096, 0.2254, 0.7381]]}}, "values": {"formation_energy_eV_per_atom": -0.168, "energy_above_hull_meV_per_atom": 103, "cohesive_energy_eV_per_atom": 3.98, "band_gap_eV": 0.0, "states_at_fermi_level_per_eV_per_atom": 0.3, "unenhanced_sommerfeld_coefficient_mJ_per_K2_per_mol_of_atoms": 0.7, "density_g_per_cm3": 9.75, "volume_Å3_per_atom": 14.97, "magnetic_order": "none", "dimensions_of_bonding": 3, "is_polar": false, "nearest_neighbours_Å": {"Pd–S": 2.36}, "neighbours": {"Pd1": "4 S at 2.49 to 2.83 Å and 10 Pd at 2.85 to 3.18 Å", "Pd2": "2 S at 2.38 and 2.45 Å (108° apart) and 10 Pd at 2.74 to 3.11 Å", "Pd3": "2 S at 2.36 and 2.38 Å (111° apart) and 8 Pd at 2.74 to 2.97 Å [1 more S at 3.21 Å]", "S": "8 Pd at 2.36 to 2.83 Å"}, "lowest_mixture_of_other_formulas": [{"formula": "Pd4S", "space_group": "P-42_1c", "share_of_atoms": 0.521, "formation_energy_eV_per_atom": -0.218, "structure_is_from": "the Materials Project"}, {"formula": "Pd16S7", "space_group": "I-43m", "share_of_atoms": 0.479, "formation_energy_eV_per_atom": -0.315, "structure_is_from": "the Materials Project"}], "energy_above_that_mixture_meV_per_atom": 97}, "measured": ["Measured on Pd3S (Ama2): density 9.57 g/cm³ (single crystal, calculated from measured cell, X-ray).", "Measured on Pd3S (orthorhombic high-temperature phase, Ama2): density 9.57 g/cm³ (quenched, X-ray).", "Measured on Pd3S (orthorhombic high-temperature phase, Ama2): density 9.58 g/cm³ (quenched, direct density measurement)."], "notes_on_the_results": {"notes": ["Through its 4 S, Pd1 shares edges with 5 Pd, and corners with 18 Pd (Pd–S–Pd 72 to 150°). Through their 2 S, Pd2 and Pd3 each share an edge with 1 Pd, and corners with 12 Pd (Pd–S–Pd 72 to 150°).", "The formation energy is relative to fcc Pd (ferromagnetic in r²SCAN, unlike the real metal; the moments lower that metal by about 10 meV per Pd atom) and orthorhombic S₈.", "The crystal lies 103 meV per atom above another structure of this formula, one from the Materials Project in space group Cmcm. That structure has a formation energy of −0.270 eV per atom and 15.8 Å³ per atom, and is listed with 8 atoms in its primitive cell. On its own mesh of k-points, that structure's gap is zero in r²SCAN. The Materials Project or the COD lists a sample in that space group.", "No lower state came from starting with parallel spins.", "It has no gap, as the valence and conduction bands overlap, by at least 0.34 eV."]}, "run_times": {"relaxation_and_ground_state": ["The learned potential PET-MAD, first guess at the structure, which DFT may not use (16 atoms): 12 s on 4 vCPUs (AMD EPYC).", "r²SCAN single point, 2 runs (16 atoms): 34 s (45 k-points, spin-polarised) and 44 s (160 k-points, light settings) on 4 vCPUs (Intel Xeon).", "r²SCAN single point, 3 runs (16 atoms): from 8 s (160 k-points, spin-polarised, light settings) to 19 s (375 k-points) on 16 vCPUs, summing to 40 s.", "r²SCAN relaxation (16 atoms, 160 k-points, 6 steps): 16 s on 16 vCPUs (AMD EPYC).", "r²SCAN single point with band energies, 4 runs (16 atoms, 180 k-points): from 12 s (bands at 53 k-points) to 67 s (bands at 411 k-points) on 16 vCPUs, summing to 2.3 min.", "Together these used 58 vCPU-minutes."]}}